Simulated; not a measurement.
{"formula": "Ba3Te2Se", "space_group": "Immm", "property": "Seebeck coefficient against doping and temperature", "of": {"carriers": "holes"}, "method": {"name": "Boltzmann equation at a constant relaxation time, on HSE06's bands with spin–orbit coupling, as our own script fitted them to its levels and r²SCAN's", "program": "The DFT code and BoltzTraP2 26.3.1", "known_error": "In our only tests with gaps over 1 eV in r²SCAN, on three oxides and TiCoSb, whose gaps reach 2.2 eV, it fell short of all 14 measured coefficients, typically by a third."}, "notes": ["BoltzTraP2 interpolated the bands from 297 k-points that symmetry leaves distinct, and misses further points near the edges by about 1 meV.", "Each mass is that of one parabolic band with as many holes and the same conductivity or Seebeck coefficient.", "The values without an axis are for grains of all orientations side by side.", "While one sign of carrier conducts, the coefficient depends on how the relaxation time changes with energy, and not on its length. The second set of values has scattering in proportion to the density of states, which in doped crystals missed measurements by more, nearly always falling short, and sometimes had the wrong sign.", "Doping only moves the Fermi level in the static crystal's bands, which is crude at 10²¹ per cm³. Phonon drag and polarons are left out, and whether the crystal can be so doped or so heated isn't calculated.", "The remaining notes are on the crystal's structure and ground state.", "The gap in r²SCAN+rVV10 is typically 20 to 30% too narrow, by our tests.", "With spin–orbit coupling a gap in r²SCAN+rVV10 is usually too narrow, so it needn't be nearer the real one than the gap without."], "caution": "The crystal's structure or ground state is in some doubt; see the notes after the results.", "structure": {"cell": {"a": 4.851, "b": 6.9, "c": 14.613}, "sites": [["Ba", "2a", 0, 0, 0], ["Ba", "4i", 0, 0, 0.3431], ["Te", "4j", 0.5, 0, 0.1692], ["Se", "2d", 0.5, 0, 0.5]], "relaxed_in": "r²SCAN+rVV10", "starting_structure": "a calculated one from the Alexandria database"}, "values": {"net_doping_per_cm3": [1e+18, 1e+19, 1e+20, 1e+21], "seebeck_coefficient_microvolt_per_K": {"300 K": [452, 266, 124, 47], "600 K": [586, 391, 212, 85], "900 K": [660, 463, 273, 117]}, "seebeck_coefficient_with_scattering_by_density_of_states_microvolt_per_K": {"300 K": [348, 168, 61, 3], "600 K": [477, 284, 120, 16], "900 K": [553, 356, 173, 39]}, "seebeck_coefficient_by_axis_microvolt_per_K": {"a": {"300 K": [440, 254, 118, 45], "600 K": [576, 381, 205, 88], "900 K": [655, 458, 270, 122]}, "b": {"300 K": [455, 269, 129, 56], "600 K": [597, 401, 223, 96], "900 K": [675, 478, 288, 129]}, "c": {"300 K": [466, 279, 127, 36], "600 K": [586, 390, 206, 64], "900 K": [646, 449, 256, 89]}}, "conductivity_over_relaxation_time_1e18_per_ohm_m_s": {"300 K": [0.047, 0.45, 4.2, 32], "600 K": [0.04, 0.4, 3.8, 30], "900 K": [0.035, 0.35, 3.4, 27]}, "conductivity_over_relaxation_time_by_axis_1e18_per_ohm_m_s": {"a": {"300 K": [0.056, 0.53, 4.5, 31], "600 K": [0.044, 0.44, 4.1, 30], "900 K": [0.037, 0.37, 3.5, 27]}, "b": {"300 K": [0.046, 0.45, 4.2, 39], "600 K": [0.042, 0.42, 4.1, 36], "900 K": [0.039, 0.39, 3.8, 33]}, "c": {"300 K": [0.038, 0.37, 3.8, 26], "600 K": [0.035, 0.35, 3.4, 23], "900 K": [0.029, 0.29, 2.8, 20]}}, "fermi_level_below_the_valence_band_top_eV": {"300 K": [-0.06, 0.0, 0.1, 0.3], "600 K": [-0.2, -0.08, 0.06, 0.28], "900 K": [-0.37, -0.19, 0.0, 0.25]}, "conductivity_mass_in_electron_masses": {"300 K": [0.61, 0.62, 0.68, 0.88], "600 K": [0.7, 0.7, 0.73, 0.95], "900 K": [0.81, 0.81, 0.84, 1.1]}, "seebeck_mass_in_electron_masses": {"300 K": [0.72, 0.77, 1.0, 1.6], "600 K": [1.0, 1.0, 1.1, 1.5], "900 K": [1.2, 1.2, 1.3, 1.5]}, "highest_power_factor_over_relaxation_time_1e10_W_per_m_K2_s": {"300 K": 7.3, "600 K": 23, "900 K": 38}, "doping_at_that_power_factor_per_cm3": {"300 K": 8e+20, "600 K": 6e+20, "900 K": 6e+20}, "seebeck_coefficient_at_that_power_factor_microvolt_per_K": {"300 K": 52, "600 K": 109, "900 K": 144}, "with_a_coefficient_of_at_least_100_microvolt_per_K": {"highest_power_factor_over_relaxation_time_1e10_W_per_m_K2_s": {"300 K": 6.7}, "doping_at_that_power_factor_per_cm3": {"300 K": 2e+20}, "seebeck_coefficient_at_that_power_factor_microvolt_per_K": {"300 K": 100}}, "gap_of_these_bands_eV": 2.1}, "ground_state": {"method": "r²SCAN+rVV10", "program": "dft", "energy_above_hull_meV_per_atom": 17, "magnetic_order": "none"}, "notes_on_the_results": {"notes": ["The bands are r²SCAN's, corrected by a fit to HSE06's own levels at 41 k-points. Near the edges the fit misses a point that is left out of it by about 2 meV, on average.", "The bands have a gap of 2.10 eV, against a gap of 1.77 eV in r²SCAN with spin–orbit coupling.", "Within 0.3 eV of their top, the valence bands have maxima at Γ (one valley) and at Γ (one valley, 0.07 eV lower).", "The highest power factor is sought among the dopings of 10¹⁷ to 10²¹ per cm³ that give the coefficient the carriers' own sign, and leave the Fermi level within 0.5 eV of the gap. At 300 K its coefficient is under 100 μV/K in size, so the carriers' own conduction of heat would leave a poor thermoelectric.", "The remaining notes are on the crystal's structure and ground state.", "Another structure of this formula, one from OQMD in space group P-3m1, lies 5 meV per atom below the crystal."]}, "run_times": {"this_property": ["r²SCAN single point, 2 runs (6 atoms): 8 s (48 k-points) and 12 s (160 k-points) on 4 vCPUs (AMD EPYC).", "r²SCAN single point with band energies, 2 runs (6 atoms, 48 k-points): 9 s (bands at 21 k-points) and 13 s (bands at 42 k-points) on 4 vCPUs (AMD EPYC).", "r²SCAN+SOC single point with band energies, 3 runs (6 atoms, 48 k-points): from 18 s (bands at 34 k-points) to 49 s (bands at 171 k-points) on 16 vCPUs (Intel Xeon), summing to 92 s.", "r²SCAN+SOC single point with band energies (6 atoms, 48 k-points, bands at 11 k-points): 34 s on 4 vCPUs (Intel Xeon).", "Gaussian-process model of a hybrid's correction to the bands, 3 runs: 1 to 2 s each on 4 vCPUs (AMD EPYC), summing to 4 s.", "HSE06+SOC single point with band energies, 2 runs (6 atoms, 32 k-points, light settings): 48 s (bands at 18 k-points) and 1.7 min (bands at 12 k-points) on 16 vCPUs.", "BoltzTraP2, band interpolation and Boltzmann transport (6 atoms, 8 bands, 297 irreducible k-points): 4 s on 4 vCPUs (AMD EPYC).", "BoltzTraP2, band interpolation and search for valleys (6 atoms, 8 bands, 297 irreducible k-points): 3 s on 4 vCPUs (AMD EPYC).", "Together these used 70 vCPU-minutes."]}}